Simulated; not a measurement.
{"formula": "CdIn2O4", "space_group": "Fd-3m", "property": "relaxed structure and ground state", "method": {"name": "PBEsol", "program": "dft", "in_general": "The crystal is relaxed with density functional theory in a plane-wave PAW code, using PBEsol, a GGA functional, with spin. DFT starts from a learned potential's guess (PET-MAD or PET-OMat) where that lies near the starting structure, and from the starting structure too where the guess goes far. A few collinear magnetic orders are tried wherever a moment survives, and the relaxation keeps the starting symmetry unless such an order lowers it. All this is at 0 K, for perfectly ordered crystals, without zero-point energy, spin–orbit coupling, a Hubbard U or long-range dispersion forces.", "caveats": ["It is calculated as a normal spinel, with all the Cd on the tetrahedral sites. Real samples can be partly inverted."]}, "values": {"volume_Å3_per_atom": 13.86, "density_g_per_cm3": 6.95, "formation_energy_eV_per_atom": -1.504, "band_gap_eV": 0.98, "least_direct_gap_eV": 1.03, "magnetic_order": "none"}, "structure": {"origin_choice": 2, "cell": {"a": 9.191}, "sites": [["Cd", "8a", 0.125, 0.125, 0.125], ["In", "16d", 0.5, 0.5, 0.5], ["O", "32e", 0.2627, 0.2627, 0.2627]], "relaxed_in": "PBEsol", "starting_structure": "a measured one from the Crystallography Open Database", "before_relaxation": {"space_group": "Fd-3m", "origin_choice": 2, "cell": {"a": 9.166}, "sites": [["Cd", "8a", 0.125, 0.125, 0.125], ["In", "16d", 0.5, 0.5, 0.5], ["O", "32e", 0.26, 0.26, 0.26]]}}, "measured": ["Measured at an unlisted temperature: a = 9.166 Å (Zeitschrift für Kristallographie 140, 410, 1974; COD 8104161). The relaxed volume is 0.8% larger. In the measured cell, the relaxed fractional coordinates put every atom within 0.05 Å of its measured place."], "notes_on_the_results": {"notes": ["Relaxed CdIn₂O₄: space group Fd-3m, 14 atoms in the primitive cell, 13.86 Å³ per atom, 6.95 g/cm³", "Neighbours: Cd has 4 O at 2.19 Å [CdO₄ tetrahedron]. In has 6 O at 2.19 Å [InO₆ octahedron, angles 84 to 96°]. O has 3 In at 2.19 Å and 1 Cd at 2.19 Å. The shortest In–In distance is 3.25 Å, Cd–In 3.81 Å and Cd–Cd 3.98 Å.", "Formation energy: −1.504 eV per atom, from hcp Cd (space group P6_3/mmc), tetragonal In (space group I4/mmm) and O₂ molecules.", "Magnetism: no moments survive from a start with parallel spins.", "Band gap (PBEsol): 0.98 eV, indirect, from L to Γ. The least direct gap is 1.03 eV, at Γ."]}, "run_times": {"this_calculation": ["PBEsol single point, 2 runs (14 atoms): 9 s (4×4×4 k-mesh, spin-polarised) and 10 s (6×6×6 k-mesh) on 4 vCPUs (Intel Xeon).", "PBEsol relaxation (14 atoms, 5×5×5 k-mesh, 5 steps): 6 s on 4 vCPUs (AMD EPYC).", "PBEsol single point with band energies, 2 runs (14 atoms, 5×5×5 k-mesh): 6 s (bands at 47 k-points) and 9 s (bands at 19 k-points) on 4 vCPUs.", "Together these used 2.7 vCPU-minutes."]}}